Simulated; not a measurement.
{"material": "amorphous SiO₂/largely crystalline HfO₂ with an oxide layer of 50% B and 50% Zr", "family": "dipole layers between amorphous silica and largely crystalline hafnia", "design": {"dopant": "B", "codopant": "Zr", "share": 50}, "added_cations_1e14_per_cm2": {"B": 3.63, "Zr": 3.63}, "method": "Learned potentials made this structure. NEP89 quenched the two films, and PET-MAD relaxed them, and then, with every mass set to 25 u, melted the middle of the stack at 5000 K, held it at 3200 K for 4.5 ps, cooled it to 1400 K in 9 ps and then to 100 K, and relaxed it. r²SCAN at 500 eV (PAW, Γ point, dipole correction) then relaxed it for up to 12 steps, towards 0.12 eV/Å. Atoms tagged 0 stayed where the potentials put them, and those tagged 2 moved as one body. The undoped stacks' and crystalline oxides' values were calculated beforehand in the DFT code, with the same PAW files. A threshold shift is the vacuum step of a blank, which is the same stack with a layer of HfO₂, less this stack's.", "check_against_measurements": "This method missed its check: for six elements, differences between mean shifts were 0.32 V off, where 0.25 was allowed and predicting no change gives 0.44. That supports a large change's direction, and not its size. The other quantities are unchecked. No measured shift was compared for B. No measured shift was compared for Zr.", "limits": "There is no silicon channel, gate metal or fixed charge, and the layer was put at the interface by hand. The potentials have no explicit long-range electrostatics. PET-MAD's energies favour large dipoles more than r²SCAN's do, so it probably exaggerates differences between layers. The slab's free faces can set its gap. The melt's height is fixed by an assumed volume for each oxide, which the added thickness mostly repeats.", "note": "This is one small glass. Its step scatters from glass to glass by 0.6 to 1.2 V, depending on the layer, so only the mean of many is a prediction. A state's shares are as the DFT code divides it among the atoms, and another division would give other shares.", "zero_of_the_shifts": "The blank only adds HfO₂ to HfO₂, which should shift nothing, yet its vacuum step lies 0.26 ± 0.05 V from that of the stack with no layer, for an unknown cause. So the zero of these shifts is unsure by about that much, and those from the blank were mostly more negative than the measured ones. This layer's mean shift is negative from the blank and positive from the stack with no layer, so the calculation doesn't show which way it moves a threshold.", "threshold_shift_of_all_cells_V": {"mean": -0.126, "standard_error": 0.064, "cells": 127, "mean_from_the_stack_with_no_layer": 0.138}, "r2SCAN": {"vacuum_step_hafnia_less_silica_eV": -1.268, "slab_gap_eV": 4.349, "highest_filled_state_shares": {"Si": 0.0, "O": 0.96, "Hf": 0.04, "Zr": 0.0, "B": 0.0}, "lowest_empty_state_shares": {"Si": 0.0, "O": 0.38, "Hf": 0.62, "Zr": 0.01, "B": 0.0}, "threshold_shift_V": -0.815, "largest_force_left_eV_per_angstrom": 0.097, "dopants": {"B": {"effective_coordination_number": 2.97, "oxygen_bond_angstrom": 1.373, "share_of_its_oxygens_on_Si": 0.33, "share_of_its_oxygens_on_Hf": 0.17}, "Zr": {"effective_coordination_number": 5.7, "oxygen_bond_angstrom": 2.103, "share_of_its_oxygens_on_Si": 0.25, "share_of_its_oxygens_on_Hf": 0.6}}, "Si_O_Si_bridges": 42, "oxygens_on_one_Si": 12, "O_O_bonds": 0}, "structure_from_the_learned_potentials": {"cell_angstrom": [10.5, 10.5, 29.0], "elements": "Si Si Si O O Si O Si O O O O O Si O Si O Si O O O Si O O Si O O O O O Si Si Si O Si Si O Si O O O O Si O Si O O O O O Si Si O O O Si Si O O O Si O O Si O O O O O O O O Hf O O O Hf O O O O O O O O O O O Hf Hf O O O O Hf O Hf Hf Hf Hf Hf O O O O Hf O Hf O Hf Hf O O O O Hf O O Hf O Hf Hf Hf O O Hf Hf O Hf Hf O O O O Hf O O O O O O O O O O O O Zr O O B O B O Zr O Zr O O O O B O O Zr B", "tags": "1000001001111010101000100000111111001100000110100011111111101111011010001222122122122221111112211121212112121222112111222112211122122121112212211111111111111111111111", "positions_angstrom": [[4.488, 6.132, 11.846], [4.351, 6.326, 8.884], [2.448, 8.462, 8.036], [2.838, 4.144, 6.195], [7.627, 9.33, 5.338], [5.653, 1.527, 7.785], [5.304, 0.579, 9.052], [7.677, 0.293, 6.032], [6.146, 0.677, 6.466], [0.801, 0.166, 10.605], [9.388, 7.543, 14.14], [3.792, 6.216, 10.387], [3.965, 7.463, 12.615], [7.079, 5.138, 6.138], [9.818, 9.683, 12.621], [1.261, 4.443, 6.445], [10.096, 2.572, 12.159], [0.442, 7.311, 6.386], [4.035, 9.63, 11.029], [1.574, 8.473, 6.652], [0.241, 3.421, 5.644], [9.214, 2.897, 5.96], [8.506, 5.602, 12.4], [8.537, 1.519, 5.301], [8.112, 7.9, 5.968], [5.745, 7.101, 8.726], [7.882, 7.853, 7.589], [10.353, 6.924, 7.837], [9.332, 3.933, 10.048], [1.727, 8.764, 12.256], [0.287, 7.202, 9.435], [0.354, 9.335, 11.429], [7.604, 6.61, 11.557], [0.593, 5.768, 10.115], [7.291, 6.694, 8.578], [4.309, 4.074, 6.874], [7.696, 8.115, 12.167], [8.671, 8.739, 13.317], [3.362, 9.729, 8.383], [4.557, 2.524, 7.186], [8.149, 4.062, 5.576], [8.451, 0.153, 7.45], [8.473, 1.536, 8.318], [10.077, 8.175, 10.568], [3.941, 0.023, 9.66], [7.405, 5.312, 7.73], [1.56, 8.214, 9.339], [3.285, 7.091, 7.95], [7.002, 2.208, 8.388], [9.685, 7.836, 5.533], [3.4, 8.952, 12.346], [8.915, 2.688, 11.037], [8.044, 6.608, 9.978], [1.752, 4.235, 12.808], [7.579, 2.751, 11.989], [0.572, 10.225, 16.97], [1.681, 1.542, 10.759], [8.873, 1.453, 9.923], [1.184, 2.942, 10.115], [4.376, 4.826, 8.308], [0.943, 2.826, 13.007], [6.06, 6.121, 11.572], [1.953, 1.703, 12.359], [0.369, 4.242, 9.559], [0.984, 4.418, 8.065], [3.065, 1.312, 9.99], [3.504, 9.544, 13.855], [9.368, 2.627, 7.558], [6.602, 6.217, 14.495], [7.318, 6.586, 5.403], [1.026, 5.926, 5.808], [5.529, 4.662, 5.948], [3.024, 9.847, 19.516], [3.771, 6.42, 21.876], [6.258, 1.174, 23.635], [3.771, 9.919, 21.878], [4.201, 2.796, 19.094], [6.3, 6.42, 21.678], [1.053, 6.416, 21.7], [5.661, 6.594, 18.269], [6.257, 4.671, 23.633], [3.458, 1.166, 23.696], [4.625, 0.901, 20.093], [8.698, 8.168, 23.699], [1.012, 4.666, 23.656], [6.258, 8.176, 23.628], [9.027, 2.913, 21.884], [4.538, 9.851, 18.04], [6.092, 10.005, 19.434], [4.057, 6.55, 19.342], [2.478, 7.947, 19.889], [0.242, 4.673, 20.009], [2.437, 1.878, 19.159], [6.3, 9.927, 21.674], [2.31, 6.417, 23.279], [6.421, 0.415, 15.783], [0.835, 6.654, 19.617], [0.848, 5.589, 16.762], [10.145, 1.165, 22.179], [7.654, 2.873, 18.66], [7.551, 9.918, 23.263], [1.626, 9.835, 18.154], [1.054, 9.918, 21.698], [1.288, 3.698, 17.317], [4.396, 4.632, 19.965], [2.309, 2.915, 23.279], [2.326, 6.028, 18.312], [10.142, 4.664, 22.181], [7.669, 0.794, 19.501], [7.55, 6.418, 23.266], [2.309, 9.917, 23.28], [9.027, 9.916, 21.882], [10.152, 8.23, 20.103], [10.298, 1.127, 20.073], [6.302, 2.916, 21.676], [0.659, 2.815, 19.311], [3.257, 3.607, 14.561], [0.643, 9.392, 15.594], [7.55, 2.914, 23.265], [3.458, 8.167, 23.695], [4.889, 4.669, 22.16], [2.418, 2.507, 16.02], [7.624, 6.624, 18.402], [1.055, 2.911, 21.697], [3.773, 2.918, 21.88], [9.241, 9.958, 19.481], [1.864, 8.244, 14.673], [7.586, 8.616, 19.143], [4.888, 8.171, 22.157], [4.89, 1.169, 22.159], [3.071, 8.352, 16.16], [1.014, 8.168, 23.656], [8.696, 4.664, 23.697], [5.845, 2.084, 18.195], [10.143, 8.167, 22.181], [3.985, 3.323, 17.144], [7.691, 4.776, 19.115], [7.713, 6.719, 16.43], [1.014, 1.169, 23.656], [8.7, 1.164, 23.698], [1.493, 6.383, 15.106], [9.028, 6.417, 21.887], [3.457, 4.669, 23.694], [9.761, 4.787, 15.841], [0.732, 2.637, 14.595], [0.818, 1.288, 16.641], [7.688, 9.631, 14.247], [4.56, 9.592, 15.903], [3.884, 1.107, 15.819], [4.042, 4.885, 12.744], [7.435, 2.974, 13.368], [5.857, 8.116, 15.778], [3.017, 4.26, 13.389], [9.533, 2.643, 18.07], [8.545, 5.679, 14.408], [4.858, 8.422, 20.082], [9.514, 2.679, 15.913], [9.606, 9.996, 17.597], [8.47, 3.53, 14.115], [10.086, 6.543, 18.016], [7.482, 3.104, 16.643], [6.633, 7.045, 15.577], [8.695, 0.99, 15.296], [6.288, 2.674, 14.061], [5.645, 2.376, 15.951], [7.637, 0.176, 15.118]]}, "structure_after_r2SCAN": {"cell_angstrom": [10.5, 10.5, 29.0], "elements": "Si Si Si O O Si O Si O O O O O Si O Si O Si O O O Si O O Si O O O O O Si Si Si O Si Si O Si O O O O Si O Si O O O O O Si Si O O O Si Si O O O Si O O Si O O O O O O O O Hf O O O Hf O O O O O O O O O O O Hf Hf O O O O Hf O Hf Hf Hf Hf Hf O O O O Hf O Hf O Hf Hf O O O O Hf O O Hf O Hf Hf Hf O O Hf Hf O Hf Hf O O O O Hf O O O O O O O O O O O O Zr O O B O B O Zr O Zr O O O O B O O Zr B", "tags": "1000001001111010101000100000111111001100000110100011111111101111011010001222122122122221111112211121212112121222112111222112211122122121112212211111111111111111111111", "positions_angstrom": [[4.457, 6.21, 11.833], [4.351, 6.326, 8.884], [2.448, 8.462, 8.036], [2.838, 4.144, 6.195], [7.627, 9.33, 5.338], [5.653, 1.527, 7.785], [5.298, 0.594, 9.052], [7.677, 0.293, 6.032], [6.146, 0.677, 6.466], [0.771, 0.212, 10.508], [9.287, 7.705, 14.072], [3.77, 6.256, 10.373], [3.875, 7.527, 12.588], [7.079, 5.138, 6.138], [9.742, 9.806, 12.52], [1.261, 4.443, 6.445], [10.006, 2.664, 12.121], [0.442, 7.311, 6.386], [4.008, 9.664, 10.995], [1.574, 8.473, 6.652], [0.241, 3.421, 5.644], [9.214, 2.897, 5.96], [8.494, 5.724, 12.348], [8.537, 1.519, 5.301], [8.112, 7.9, 5.968], [5.745, 7.101, 8.726], [7.882, 7.853, 7.589], [10.353, 6.924, 7.837], [9.299, 3.984, 9.98], [1.65, 8.844, 12.196], [0.272, 7.228, 9.425], [0.287, 9.412, 11.352], [7.565, 6.71, 11.515], [0.581, 5.802, 10.119], [7.291, 6.694, 8.578], [4.309, 4.074, 6.874], [7.638, 8.236, 12.056], [8.578, 8.884, 13.221], [3.362, 9.729, 8.383], [4.557, 2.524, 7.186], [8.149, 4.062, 5.576], [8.451, 0.153, 7.45], [8.473, 1.536, 8.318], [10.036, 8.232, 10.507], [3.923, 0.056, 9.637], [7.405, 5.312, 7.73], [1.558, 8.22, 9.337], [3.285, 7.091, 7.95], [7.002, 2.208, 8.388], [9.685, 7.836, 5.533], [3.331, 9.016, 12.293], [8.852, 2.76, 10.98], [8.051, 6.634, 9.96], [1.728, 4.294, 12.671], [7.493, 2.864, 11.882], [0.406, 10.38, 16.806], [1.649, 1.579, 10.707], [8.856, 1.48, 9.922], [1.155, 2.988, 10.106], [4.376, 4.826, 8.308], [0.878, 2.916, 12.913], [6.025, 6.22, 11.543], [1.855, 1.735, 12.318], [0.348, 4.286, 9.545], [0.984, 4.418, 8.065], [3.044, 1.347, 9.959], [3.406, 9.668, 13.765], [9.368, 2.627, 7.558], [6.491, 6.378, 14.32], [7.318, 6.586, 5.403], [1.026, 5.926, 5.808], [5.529, 4.662, 5.948], [2.866, 10.032, 19.342], [3.622, 6.597, 21.674], [6.109, 1.35, 23.433], [3.622, 10.096, 21.675], [4.065, 2.962, 18.935], [6.151, 6.597, 21.476], [0.904, 6.593, 21.497], [5.552, 6.756, 18.109], [6.108, 4.848, 23.43], [3.309, 1.343, 23.494], [4.467, 1.064, 19.909], [8.549, 8.345, 23.496], [0.863, 4.843, 23.453], [6.109, 8.353, 23.426], [8.878, 3.09, 21.682], [4.368, 10.001, 17.875], [5.945, 10.177, 19.243], [3.931, 6.727, 19.143], [2.341, 8.132, 19.695], [0.084, 4.852, 19.813], [2.298, 2.052, 18.952], [6.151, 10.104, 21.472], [2.16, 6.594, 23.076], [6.266, 0.558, 15.626], [0.7, 6.844, 19.426], [0.732, 5.735, 16.62], [9.996, 1.342, 21.976], [7.493, 3.028, 18.494], [7.402, 10.095, 23.061], [1.443, 9.987, 17.998], [0.905, 10.095, 21.496], [1.168, 3.852, 17.195], [4.266, 4.814, 19.77], [2.16, 3.092, 23.076], [2.192, 6.198, 18.134], [9.993, 4.842, 21.979], [7.527, 0.959, 19.324], [7.401, 6.594, 23.063], [2.16, 10.094, 23.077], [8.878, 10.093, 21.68], [9.994, 8.396, 19.91], [10.156, 1.294, 19.876], [6.153, 3.093, 21.474], [0.51, 2.99, 19.125], [3.188, 3.654, 14.458], [0.513, 9.566, 15.426], [7.401, 3.091, 23.062], [3.309, 8.344, 23.493], [4.74, 4.846, 21.957], [2.28, 2.629, 15.93], [7.511, 6.789, 18.252], [0.906, 3.088, 21.494], [3.624, 3.095, 21.678], [9.094, 10.126, 19.288], [1.713, 8.371, 14.541], [7.438, 8.791, 18.961], [4.739, 8.348, 21.955], [4.741, 1.346, 21.956], [2.918, 8.483, 16.028], [0.864, 8.345, 23.454], [8.547, 4.841, 23.494], [5.687, 2.202, 18.037], [9.994, 8.344, 21.978], [3.864, 3.495, 17.0], [7.547, 4.932, 18.954], [7.56, 6.851, 16.284], [0.865, 1.346, 23.453], [8.551, 1.341, 23.495], [1.348, 6.51, 14.95], [8.879, 6.594, 21.684], [3.308, 4.846, 23.491], [9.628, 4.916, 15.753], [0.63, 2.806, 14.5], [0.64, 1.448, 16.514], [7.56, 9.779, 14.103], [4.407, 9.726, 15.77], [3.725, 1.23, 15.732], [4.022, 4.949, 12.702], [7.309, 3.105, 13.254], [5.706, 8.249, 15.627], [2.974, 4.315, 13.288], [9.371, 2.818, 17.909], [8.443, 5.828, 14.338], [4.722, 8.591, 19.892], [9.368, 2.821, 15.773], [9.428, 10.15, 17.402], [8.316, 3.682, 14.018], [9.961, 6.726, 17.827], [7.311, 3.261, 16.494], [6.489, 7.188, 15.416], [8.531, 1.151, 15.152], [6.148, 2.788, 13.906], [5.484, 2.53, 15.795], [7.484, 0.327, 14.969]]}, "run_times": ["melt and quench of 2 cells with the learned potential PET-MAD, 64 runs (166 atoms): 2,030 to 6,661 s each on 4 vCPUs (AMD EPYC, Intel Xeon).", "r²SCAN relaxation, 127 runs (166 atoms): 93 to 760 s each on 16 vCPUs (AMD EPYC, Intel Xeon).", "HSE06 single point, 4 runs (166 atoms): 392 to 608 s each on 16 vCPUs (AMD EPYC)."]}